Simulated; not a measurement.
{"formula": "TaCoNiGa", "space_group": "F-43m", "property": "altermagnetism and spin splitting", "method": {"name": "r²SCAN", "program": "dft", "known_error": "Its classing of a given order agreed with a second analysis for all 137 antiferromagnets in our tests, so it is as sure as the calculated order and structure."}, "notes": ["In the calculated order, spins are opposed in half of the Co–Co pairs at 4.20 Å and in all at 5.93 Å. The real crystal's pattern can be another.", "The values leave out spin–orbit coupling.", "The remaining notes are on the crystal's structure and ground state.", "r²SCAN puts the magnetic metals Cr, Fe and Co too low in energy beside many of their compounds, so one that has been made can seem unstable, most of all where that element is among its competing phases.", "r²SCAN can give a metal moments that are too large, or that the real one lacks, and can choose the wrong order."], "caution": "The crystal's structure or ground state is in some doubt; see the notes after the results.", "structure": {"cell": {"a": 5.933}, "sites": [["Ta", "4a", 0, 0, 0], ["Co", "4c", 0.25, 0.25, 0.25], ["Ni", "4d", 0.75, 0.75, 0.75], ["Ga", "4b", 0.5, 0.5, 0.5]], "relaxed_in": "r²SCAN", "starting_structure": "a calculated one from the Open Quantum Materials Database"}, "values": {"is_altermagnet": false, "largest_spin_moment_within_a_sphere_μB": 1.35}, "ground_state": {"method": "r²SCAN", "program": "dft", "energy_above_hull_meV_per_atom": 69, "magnetic_order": "antiferromagnetic"}, "notes_on_the_results": {"notes": ["It isn't an altermagnet, since a translation takes one spin's atoms to the other's, which makes the two spins' bands the same at every k-point. None of the orders that were searched is one.", "The remaining notes are on the crystal's structure and ground state.", "In its magnetic order, a distortion strains the crystal by up to 0.5% and shifts atoms by up to 0.03 Å, which is averaged out in the structure that is given."]}}